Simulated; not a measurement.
{"formula": "Cu3PSe3S", "space_group": "Cm", "property": "point defect", "of": {"defect": "As on Se's site", "site": ["Se", "2a", 0.1551, 0, 0.7593]}, "method": {"name": "r²SCAN supercell at one k-point, searched from several starting structures in PBEsol, corrected for its size, and set against HSE06's band edges", "program": "VASP 6.6.1, with our DFT code for the band edges and the permittivity, and pydefect 0.10.1 for the correction", "known_error": "Twenty-four acceptors' levels were 0.26 eV from measured ones on average, and mostly too deep; formation energies were 0.5 eV off for Schottky and Frenkel pairs, nearly all in halides, and a like calculation of neutral oxygen vacancies was 0.8 eV off."}, "notes": ["The remaining notes are on the crystal's structure and ground state.", "r²SCAN puts Cu's and Ag's filled d levels too high, so such a compound's gap is typically 0.6 to 1.1 eV too narrow, and can close."], "caution": "Some of these results are doubtful; see the notes after them.", "structure": {"cell": {"a": 7.631, "b": 7.695, "c": 6.525, "beta": 125.21}, "sites": [["Cu", "2a", 0, 0, 0], ["Cu", "4b", 0.0215, 0.2646, 0.5257], ["P", "2a", 0.5215, 0, 0.0083], ["Se", "2a", 0.1551, 0, 0.7593], ["Se", "4b", 0.1388, 0.2603, 0.2568], ["S", "2a", 0.6315, 0, 0.7748]], "relaxed_in": "r²SCAN", "starting_structure": "a calculated one from the Open Quantum Materials Database"}, "values": {"host_band_gap_eV": 1.13, "stable_charges": [0, -1], "transition_levels": [{"charges": "0/-1", "above_valence_band_eV": 0.15, "below_conduction_band_eV": 0.97, "kind": "probably a shallow acceptor"}], "formation_energy_with_fermi_level_at_valence_band_top_eV": {"0": 1.25, "-1": 1.41}, "formation_energy_with_fermi_level_in_mid_gap_eV": 0.84, "growth_for_these_energies": {"favours_the_defect": "most", "chemical_potentials_from_elements_at_0_K_eV": {"As": -0.11, "Se": -0.25}, "in_equilibrium_with": ["the phases into which the crystal would decompose, in its place", "solid Cu₃PSe₄ from the Materials Project", "solid CuP₂ from the Materials Project", "solid CuSe from our own calculations", "solid CuAsSe from the Materials Project"]}, "unpaired_electrons": {"0": 1, "-1": 0}}, "ground_state": {"method": "r²SCAN", "program": "our DFT code", "energy_above_hull_meV_per_atom": 11, "magnetic_order": "none"}, "notes_on_the_results": {"notes": ["Charges from +1 to −1 were calculated, in a supercell of 48 atoms whose images lie 10.1 Å apart. There, at one mean-value k-point, away from Γ, VASP relaxed nine defect structures with PBEsol, and then, with r²SCAN, the best at each charge that the defect held. A relaxation stops, often at its first step in the second functional, once it is predicted to gain under 4 meV more in the first or 8 meV in the second, and that gain is counted. One that runs out of steps may have up to 50 meV left. The size correction (after Kumagai and Oba) uses a static permittivity of 12.4 to 13.0 by axis, from our DFT code's perturbation theory with r²SCAN. That functional gives this crystal a direct gap of only 0.52 eV, so the permittivity is a rough one, from a coarse k-mesh that avoids the points of high symmetry. Of two sites it is on the one that is lowest at a charge of −1, by 0.00 eV in PBEsol. Its other charges were started only there, and on another site its levels may differ.", "Aligned by the mean electrostatic potential, HSE06's valence-band top lies 0.55 eV below r²SCAN's, and its conduction-band bottom 0.15 eV above r²SCAN's, whose gap is 0.43 eV with the supercell's settings. Unless it is said below, a deep level stays put while those edges move, so its depth changes by that edge's shift.", "At a charge of 0 the hole has a wide orbital made of the band's own states, so that hole's energy is counted from the valence-band top, and moves with it from r²SCAN to HSE06.", "At a charge of −1, it has 1 P at 2.25 Å and 3 Cu at 2.31 to 2.38 Å, where Se had 1 P at 2.28 Å and 3 Cu at 2.39 to 2.45 Å. At a charge of 0, with one unpaired electron and 43% of the atoms' spin on one As and three Cu, it has 1 P at 2.29 Å and 3 Cu at 2.31 to 2.39 Å, where Se had 1 P at 2.28 Å and 3 Cu at 2.39 to 2.45 Å.", "These energies put the crystal 9 meV per atom above its competing phases of other formulas, which is within the functional's error, so it is taken as level with them, which narrows the chemical potentials' range or fixes them.", "The following capture's numbers are only for information, and aren't settled, since a carrier has a wide orbital, which so small a cell confines. At a charge of 0 the defect can capture an electron from the conduction-band bottom, which frees 0.98 eV. The atoms then move, by 1.0 amu^½ Å in mass-weighted distance, and give 0.05 eV to phonons, so the emission peaks at 0.92 eV. They relax too little within the cell for the phonons' energy to be told from noise, but by a classical estimate the band is 0.12 eV wide at half its height at 300 K. As it came, that energy is 35 meV, for a Huang–Rhys factor of 1.5, which is only for information. The two states' parabolas cross 4.2 eV up, which is the classical barrier to capture without light. Any error in HSE06's gap passes into these energies.", "The level (0/−1) is probably shallow, since nearly all of its depth is the correction for the cell's size. Only the nearest neighbours are listed, so longer bonds may be left out.", "The remaining notes are on the crystal's structure and ground state.", "The crystal lies 11 meV per atom above another structure of this formula, one from our own calculations in space group Pmn2_1."]}, "run_times": {"this_property": ["Our DFT code, r²SCAN single point (8 atoms, 60 k-points): 7 s on 4 vCPUs (Intel Xeon 6975P-C).", "Our DFT code, HSE06 single point with band energies (8 atoms, 100 k-points, bands at 3 k-points): 86 s on 16 vCPUs (AMD EPYC).", "Our DFT code, r²SCAN single point with band energies (8 atoms, 128 k-points, bands at 4 k-points): 14 s on 4 vCPUs (AMD EPYC).", "Our DFT code, r²SCAN DFPT permittivity and Born charges with their ground state (8 atoms, 60 k-points): 2.8 min on 16 vCPUs (AMD EPYC).", "Our DFT code, r²SCAN DFPT Γ-point phonons with their ground state (8 atoms, 60 k-points): 11 min on 16 vCPUs (AMD EPYC).", "pydefect, finite-size charge corrections, 10 runs: 3 s each on 4 vCPUs (AMD EPYC), summing to 30 s.", "Its runs, timed or not, include those on the perfect crystal, and any on an element, but not those behind its hull of competing phases."]}}